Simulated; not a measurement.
{"formula": "Cs2KTl3Br6", "space_group": "C2/m", "property": "effective masses", "method": {"name": "r²SCAN+rVV10 without spin–orbit coupling or phonons, as the bare bands' conductivity masses, averaged over each edge's carriers at 300 K", "program": "The DFT code and BoltzTraP2 26.3.1", "known_error": "Without spin–orbit coupling, masses in compounds of Tl, Pb, Bi, Po or At can be far off, and in our tests on two lead chalcogenides were about four times the measured ones or more."}, "notes": ["A carrier's mass is the harmonic mean over directions.", "The distance to the next band is the least at one k-point, among the states within 0.1 eV of the edge.", "Spin–orbit coupling on its heavy atoms can change the masses markedly.", "Coordinates of k are in the reciprocal axes of the conventional cell.", "The remaining notes are on the crystal's structure and ground state.", "Without spin–orbit coupling, the gap in r²SCAN+rVV10 of a halide of Tl or Pb is typically about 10% too narrow.", "With spin–orbit coupling a gap in r²SCAN+rVV10 is usually too narrow, so it needn't be nearer the real one than the gap without."], "caution": "Some of these results are doubtful; see the notes after them.", "values": {"electron_mass_mₑ": 0.85, "electron_masses_by_direction_mₑ": {"along b": 0.43, "at 3° from the normal to the ab plane": 0.93, "at 3° from a": 8.8}, "electron_density_of_states_mass_mₑ": 1.3, "effective_density_of_conduction_states_at_300_K_per_cm3": 3.6e+19, "conduction_bottom_at": "zone-boundary point k = (0, 0, 0.5)", "distance_to_the_next_conduction_band_eV": 0.18, "hole_mass_mₑ": 2.0, "hole_masses_by_direction_mₑ": {"along b": 1.1, "along c": 1.7, "along a": 22}, "hole_density_of_states_mass_mₑ": 3.8, "effective_density_of_valence_states_at_300_K_per_cm3": 1.8e+20, "valence_top_at": "zone-boundary point k = (0.5, 0.5, 0.5)", "distance_to_the_next_valence_band_eV": 0.01}, "structure": {"cell": {"a": 19.703, "b": 5.06, "c": 9.088, "beta": 89.87}, "sites": [["Cs", "4i", 0.3169, 0, 0.7528], ["K", "2a", 0, 0, 0], ["Tl", "2c", 0, 0, 0.5], ["Tl", "4i", 0.34, 0, 0.2528], ["Br", "4i", 0.1613, 0, -0.0207], ["Br", "4i", 0.1641, 0, 0.5148], ["Br", "4i", 0.497, 0, 0.2466]], "relaxed_in": "r²SCAN+rVV10", "starting_structure": "a calculated one from the Alexandria database"}, "ground_state": {"method": "r²SCAN+rVV10", "program": "dft", "energy_above_hull_meV_per_atom": 36, "magnetic_order": "none"}, "notes_on_the_results": {"notes": ["HSE06 puts the conduction bottom at zone-boundary point k = (1, 0, 0.5), so the electrons' masses may differ from these.", "The remaining notes are on the crystal's structure and ground state.", "The crystal's relaxation moved far from the starting structure."]}, "run_times": {"this_property": ["r²SCAN+rVV10 single point with band energies, 5 runs (12 atoms, 24 k-points): from 8 s (bands at 42 k-points) to 54 s (bands at 320 k-points) on 16 vCPUs, summing to 2.1 min.", "BoltzTraP2, band interpolation and Boltzmann transport (12 atoms, 6 bands, 537 irreducible k-points): 4 s on 4 vCPUs (AMD EPYC).", "Together these used 34 vCPU-minutes."]}}